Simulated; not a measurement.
{"material": "P2₁/m MoTe₂(001) on Pnma PdGe(111)", "family": "joints between two conductors", "design": {"substrate": "PdGe", "film": "MoTe2 P2_1/m", "fit": 1}, "method": "One abrupt interface between two stoichiometric slabs in vacuum, at 0 K, with the film strained to the substrate. Indices are on the axes of each space group's standard setting. Each crystal was relaxed beforehand in r²SCAN+rVV10 in VASP. The learned potential PET-MAD ranked its faces and endings, and with D3 chose the arrangement, and but for magnetic metals and some other magnets set the film's thinning and inner displacements and each slab's far face, which DFT holds as they are. r²SCAN+rVV10 in our DFT code (PAW, 480 eV, dipole correction) relaxed up to 6 Å on each side of the interface, and the same atoms of each slab alone, for up to three pairs of endings. The values are those of the pair with the highest work of separation less the cost of its two cuts, which is the potential's less what the bare slabs gain in DFT.", "check_against_measurements": {"summary": "The works were compared with published values for 30 pairs. The 6 pairs of solid elements, whose values rest on estimated surface energies, were 0.27 J/m² off (root mean square), but the 24 of a metal on a carbide, nitride or boride, mostly measured as liquid drops and then raised by 28% (the median by which the solid metals' calculated surface energies exceed their liquids' measured surface tensions), were 1.3 J/m² too high on average, and their differences hardly beat predicting none (1.15 against 1.26 J/m²). The work functions of 41 faces, nearly all of elements, were 0.31 eV off, and 0.11 eV too low on average. Works between other compounds, and the distance, are unchecked. About a fifth of the library was added after this comparison: most of its magnets, ordered alloys and semimetals, every crystal of over 24 atoms, and those with Pr, Nd or a noble gas.", "properties": {"work of separation": {"bar": "missed, with an error in a change of 1.18 J/m², against a bar of 0.45 and 1.44 for predicting no change", "least_change_taken_as_resolved": "1.45 J/m²"}, "contact potential": {"bar": "missed, with an error in a change of 0.41 eV, against a bar of 0.30 and 0.82 for predicting no change", "least_change_taken_as_resolved": "0.45 eV"}}}, "warnings": ["Nothing tests how far the two crystals would react in time, or whether this interface could be grown. Other faces, endings or oxygen contents can give very different values."], "caution": "Some of these results are doubtful; see the notes after them.", "substrate": {"formula": "PdGe", "space_group": "Pnma", "lattice_lengths_A": [5.766, 3.518, 6.301], "face": "(111)", "cells_in_the_ending": 1, "outer_planes_before_relaxing": "Pd, Pd at 0.3 Å, PdGe at 1.2 Å, PdGe₂ at 1.6 Å", "on_the_relaxed_bare_face": "each element's outermost atom lies at a depth of 0.0 Å for Pd and 0.6 Å for Ge", "bare_work_function_eV": 4.56}, "film": {"formula": "MoTe2", "space_group": "P2_1/m", "lattice_lengths_A": [6.331, 3.497, 14.167], "face": "(001)", "cells_in_the_ending": 1, "outer_planes_before_relaxing": "Te, Te at 0.6 Å, Mo₂ at 2.1 Å", "on_the_relaxed_bare_face": "each element's outermost atom lies at a depth of 0.0 Å for Te and 1.9 Å for Mo", "note": "The lattice lengths are the unstrained crystal's, and the bare levels the strained film's.", "bare_work_function_eV": 4.7}, "fit": "4 cells of MoTe₂(001) on 2 of PdGe(111), with [010] along [01-1], in 94.3 Å² and 128 atoms; the film is strained by +3.9% and +2.5% in the plane and −4.2% along its normal", "values": {"work_of_separation_J_per_m2": 1.11, "shortest_distance_across_A": 2.65, "contact_potential_eV": 0.14}, "standard_errors": {"contact_potential_eV": 0.01, "shortest_distance_across_A": 0.01}, "definitions": {"work_of_separation_J_per_m2": "The energy to part the interface into two relaxed slabs, with the film still strained.", "shortest_distance_across_A": "The shortest distance between an atom of the substrate and one of the film.", "contact_potential_eV": "The film's work function less the substrate's, on the bare faces that join.", "standard_errors": "Rough allowances for tied endings, a field in a slab, charge in r²SCAN's bands or a semimetal's gap on the k-mesh. They aren't statistical, and leave out the method's own error."}, "search": ["the learned potential PET-MAD, with D3's dispersion, relaxed 96 placings of 6 pairs of endings, and has a work of separation of 1.29 J/m² for this one", "PdGe ends, before relaxing and in one cell of its face, in Pd, Pd at 0.3 Å, PdGe at 1.2 Å, PdGe₂ at 1.6 Å", "MoTe₂ ends, before relaxing and in one cell of its face, in Te, Te at 0.6 Å, Mo₂ at 2.1 Å"], "other_endings": ["in the same DFT with MoTe₂ ending in another arrangement of the same planes, which ranks 0.01 J/m² behind: contact potential +0.16 eV and work of separation 1.10 J/m², with a bare work function of 4.72 eV for MoTe₂ and Te–Pd nearest across (its joined cell's furthest atom, of Mo, moved 0.33 Å)", "in the same DFT with PdGe ending in Pd, PdGe at 0.9 Å, PdGe₂ at 1.3 Å, Ge at 1.6 Å (the cut goes through a plane of Pd₂, and leaves it partly filled, with Pd) and MoTe₂ ending in another arrangement of the same planes, which ranks 0.27 J/m² behind: contact potential −0.02 eV and work of separation 0.79 J/m², with a bare work function of 4.74 eV for PdGe, a bare work function of 4.72 eV for MoTe₂ and Te–Pd nearest across (its joined cell's furthest atom, of Te, moved 0.93 Å)", "another pair of endings ties with the first, in this ranking or in the potential's alone, so its values could have come first"], "bonding": "shortest distance across 2.65 Å (Te–Pd, the film's atom first); contacts within 1.17 times their covalent radii and 0.7 Å of both atoms' shortest: Te–Pd 11.7 per nm² at 2.65–3.13 Å, Te–Ge 1.1 per nm² at 2.98 Å", "structure": {"cell_A": [[-1.833, 6.98, 0.0], [-13.509, 0.0, 0.0], [0.0, 0.0, 38.4]], "symbols": "Ge Pd Ge Ge Pd Ge Pd Pd Ge Pd Ge Ge Pd Ge Pd Pd Ge Pd Ge Ge Pd Ge Pd Pd Ge Pd Ge Ge Pd Ge Pd Pd Ge Pd Ge Ge Pd Ge Pd Pd Ge Pd Ge Ge Pd Ge Pd Pd Ge Pd Ge Ge Pd Ge Pd Pd Ge Pd Ge Ge Pd Ge Pd Pd Ge Pd Ge Ge Pd Ge Pd Pd Ge Pd Ge Ge Pd Ge Pd Pd Te Te Mo Mo Te Te Te Te Mo Mo Te Te Te Te Mo Mo Te Te Te Te Mo Mo Te Te Te Te Mo Mo Te Te Te Te Mo Mo Te Te Te Te Mo Mo Te Te Te Te Mo Mo Te Te", "substrate_atoms": 80, "positions_from_the_learned_potential_A": [[-2.65, 2.55, 6.86], [-0.9, 0.73, 7.19], [-4.47, 5.89, 7.03], [-7.1, 6.79, 7.13], [-1.92, 4.9, 7.44], [-6.77, 3.2, 7.49], [-4.43, 3.68, 8.33], [-3.48, 0.93, 8.68], [-1.0, 1.35, 9.51], [-7.76, 6.57, 9.72], [-2.57, 4.63, 9.81], [-5.3, 5.67, 9.8], [-6.87, 3.75, 10.08], [-5.04, 2.02, 10.22], [-2.6, 2.43, 11.1], [-3.49, 6.6, 11.36], [-5.95, 0.04, 12.18], [-5.94, 5.29, 12.39], [-7.51, 3.36, 12.54], [-3.49, 4.39, 12.59], [-5.06, 2.46, 12.73], [-3.21, 0.73, 12.95], [-0.76, 1.15, 13.77], [-1.63, 5.31, 14.06], [-5.93, 5.73, 14.87], [-4.1, 3.97, 15.06], [-5.66, 2.0, 15.26], [-1.69, 3.09, 15.25], [-3.23, 1.14, 15.44], [-3.21, 6.42, 15.64], [-7.45, 6.79, 16.54], [-6.57, 3.99, 16.63], [-4.1, 4.52, 17.51], [-2.22, 2.8, 17.67], [-3.8, 0.88, 18.07], [-6.57, 1.79, 17.99], [-3.23, 6.94, 18.06], [-1.37, 5.19, 18.35], [-5.85, 5.56, 18.9], [-4.75, 2.86, 19.26], [-9.4, 2.55, 6.86], [-7.65, 0.73, 7.19], [-11.23, 5.89, 7.03], [-13.86, 6.79, 7.13], [-8.67, 4.9, 7.44], [-13.53, 3.2, 7.49], [-11.18, 3.68, 8.33], [-10.24, 0.93, 8.68], [-7.76, 1.35, 9.51], [-14.51, 6.57, 9.72], [-9.33, 4.63, 9.81], [-12.05, 5.67, 9.8], [-13.63, 3.75, 10.08], [-11.8, 2.02, 10.22], [-9.36, 2.43, 11.1], [-10.24, 6.6, 11.36], [-12.7, 0.04, 12.18], [-12.69, 5.29, 12.39], [-14.26, 3.36, 12.54], [-10.24, 4.39, 12.59], [-11.81, 2.46, 12.73], [-9.97, 0.73, 12.95], [-7.52, 1.15, 13.77], [-8.4, 5.31, 14.09], [-12.67, 5.76, 14.86], [-10.85, 4.0, 15.13], [-12.43, 2.1, 15.26], [-8.45, 3.07, 15.3], [-9.98, 1.15, 15.45], [-9.94, 6.42, 15.71], [-14.28, 6.87, 16.41], [-13.38, 4.1, 16.65], [-10.96, 4.3, 17.68], [-8.96, 2.64, 17.79], [-10.56, 0.66, 17.96], [-13.33, 1.89, 17.97], [-9.94, 6.75, 18.17], [-8.12, 5.03, 18.28], [-12.54, 5.49, 19.18], [-11.45, 2.48, 19.43], [-12.6, 1.77, 31.54], [-2.73, 2.63, 30.95], [-12.39, 3.69, 29.63], [-0.72, 1.3, 29.45], [-10.39, 2.36, 28.18], [-14.04, 3.22, 27.55], [-10.51, 4.17, 24.65], [-13.13, 1.49, 24.06], [-10.62, 2.12, 22.79], [-1.59, 3.06, 22.76], [-12.61, 3.72, 21.55], [-1.68, 0.92, 20.99], [-13.52, 5.26, 31.54], [-3.64, 6.12, 30.95], [-11.48, 0.2, 29.63], [-1.64, 4.79, 29.45], [-11.31, 5.85, 28.18], [-14.96, 6.71, 27.55], [-9.48, 0.79, 24.85], [-13.95, 5.08, 24.3], [-11.57, 6.0, 22.89], [-2.42, 6.12, 22.75], [-11.73, 0.03, 21.3], [-2.8, 4.31, 20.77], [-5.39, 0.03, 31.54], [-9.02, 0.89, 30.95], [-5.18, 1.95, 29.63], [-8.85, 6.54, 29.45], [-3.18, 0.61, 28.18], [-6.83, 1.48, 27.55], [-3.22, 2.44, 24.78], [-7.79, 6.8, 24.16], [-3.35, 0.36, 22.96], [-7.88, 1.44, 22.77], [-5.32, 1.9, 21.69], [-9.78, 6.37, 20.98], [-6.31, 3.52, 31.54], [-9.94, 4.38, 30.95], [-6.1, 5.44, 29.63], [-7.94, 3.05, 29.45], [-4.1, 4.1, 28.18], [-7.74, 4.97, 27.55], [-4.02, 6.0, 24.95], [-6.81, 3.43, 24.36], [-4.37, 4.2, 23.01], [-8.74, 4.52, 22.72], [-6.32, 5.35, 21.49], [-8.96, 2.79, 20.73]], "relaxed_positions_A": [[-2.65, 2.55, 6.86], [-0.9, 0.73, 7.19], [-4.47, 5.89, 7.03], [-7.1, 6.79, 7.13], [-1.92, 4.9, 7.44], [-6.77, 3.2, 7.49], [-4.43, 3.68, 8.33], [-3.48, 0.93, 8.68], [-1.0, 1.35, 9.51], [-7.76, 6.57, 9.72], [-2.57, 4.63, 9.81], [-5.3, 5.67, 9.8], [-6.87, 3.75, 10.08], [-5.04, 2.02, 10.22], [-2.6, 2.43, 11.1], [-3.49, 6.6, 11.36], [-5.95, 0.04, 12.18], [-5.94, 5.29, 12.39], [-7.51, 3.36, 12.54], [-3.49, 4.39, 12.59], [-5.06, 2.46, 12.73], [-3.21, 0.73, 12.95], [-0.76, 1.15, 13.77], [-1.63, 5.32, 14.06], [-5.92, 5.73, 14.88], [-4.09, 3.97, 15.06], [-5.64, 2.01, 15.26], [-1.67, 3.1, 15.27], [-3.2, 1.15, 15.46], [-3.21, 6.41, 15.65], [-7.43, 6.8, 16.57], [-6.54, 3.98, 16.66], [-4.06, 4.51, 17.53], [-2.19, 2.77, 17.7], [-3.79, 0.91, 18.12], [-6.56, 1.79, 18.01], [-3.24, 6.96, 18.08], [-1.38, 5.18, 18.34], [-5.84, 5.58, 18.89], [-4.77, 2.9, 19.28], [-9.4, 2.55, 6.86], [-7.65, 0.73, 7.19], [-11.23, 5.89, 7.03], [-13.86, 6.79, 7.13], [-8.67, 4.9, 7.44], [-13.53, 3.2, 7.49], [-11.18, 3.68, 8.33], [-10.24, 0.93, 8.68], [-7.76, 1.35, 9.51], [-14.51, 6.57, 9.72], [-9.33, 4.63, 9.81], [-12.05, 5.67, 9.8], [-13.63, 3.75, 10.08], [-11.8, 2.02, 10.22], [-9.36, 2.43, 11.1], [-10.24, 6.6, 11.36], [-12.7, 0.04, 12.18], [-12.69, 5.29, 12.39], [-14.26, 3.36, 12.54], [-10.24, 4.39, 12.59], [-11.81, 2.46, 12.73], [-9.97, 0.73, 12.95], [-7.52, 1.15, 13.77], [-8.41, 5.3, 14.09], [-12.64, 5.74, 14.87], [-10.83, 3.98, 15.15], [-12.41, 2.07, 15.26], [-8.43, 3.08, 15.31], [-9.95, 1.14, 15.46], [-9.92, 6.41, 15.71], [-14.26, 6.83, 16.44], [-13.33, 4.08, 16.68], [-10.93, 4.31, 17.72], [-8.97, 2.64, 17.84], [-10.55, 0.66, 17.97], [-13.29, 1.86, 17.98], [-9.95, 6.77, 18.18], [-8.11, 5.02, 18.29], [-12.56, 5.51, 19.21], [-11.41, 2.46, 19.49], [-12.6, 1.81, 31.53], [-2.72, 2.67, 30.93], [-12.39, 3.73, 29.62], [-0.72, 1.34, 29.44], [-10.39, 2.39, 28.16], [-14.03, 3.26, 27.54], [-10.56, 4.23, 24.7], [-13.13, 1.59, 24.1], [-10.6, 2.21, 22.85], [-1.61, 3.13, 22.8], [-12.62, 3.78, 21.52], [-1.71, 1.03, 21.01], [-13.51, 5.3, 31.53], [-3.64, 6.16, 30.93], [-11.47, 0.24, 29.62], [-1.63, 4.83, 29.44], [-11.31, 5.88, 28.16], [-14.95, 6.75, 27.54], [-9.52, 0.85, 24.89], [-14.0, 5.17, 24.3], [-11.57, 6.05, 22.92], [-2.5, 6.26, 22.79], [-11.73, 0.1, 21.32], [-2.81, 4.44, 20.84], [-5.38, 0.06, 31.53], [-9.02, 0.92, 30.93], [-5.18, 1.98, 29.62], [-8.85, 6.58, 29.44], [-3.18, 0.65, 28.16], [-6.82, 1.51, 27.54], [-3.23, 2.48, 24.83], [-7.78, 6.84, 24.25], [-3.35, 0.43, 23.01], [-7.9, 1.36, 22.81], [-5.35, 1.92, 21.68], [-9.81, 6.38, 20.96], [-6.3, 3.56, 31.53], [-9.93, 4.41, 30.93], [-6.09, 5.47, 29.62], [-7.93, 3.09, 29.44], [-4.09, 4.14, 28.16], [-7.74, 5.0, 27.54], [-4.09, 5.98, 24.98], [-6.84, 3.44, 24.34], [-4.36, 4.19, 23.03], [-8.78, 4.62, 22.76], [-6.32, 5.42, 21.49], [-8.91, 2.83, 20.8]], "largest_force_eV_per_A": 0.039}, "notes_on_the_results": {"warnings": ["MoTe₂ has few states at its Fermi level, which its faces, strain or doping can therefore move, and it's calculated without spin–orbit coupling."]}, "run_times": ["structure search with the learned potential PET-MAD and D3 (128 atoms): 260 s on 16 vCPUs (AMD EPYC).", "r²SCAN+rVV10 relaxation of a slab in our DFT code, 7 runs (48 to 128 atoms): 86 to 1,415 s each on 16 vCPUs (AMD EPYC, Intel Xeon).", "r²SCAN+rVV10 single point of a slab in our DFT code, 3 runs (128 atoms): 307 to 522 s each on 60 vCPUs (AMD EPYC, Intel Xeon).", "r²SCAN+rVV10 single point of a slab in our DFT code, 4 runs (48 to 80 atoms): 138 to 363 s each on 16 vCPUs (Intel Xeon)."]}